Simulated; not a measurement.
{"formula": "Y6TeO12", "space_group": "R-3", "property": "point defect", "of": {"defect": "interstitial Y"}, "method": {"name": "HSE06 supercell at one k-point, with the atoms held where r²SCAN left them after a search in PBEsol, and corrected for its size", "program": "VASP 6.6.1, with our DFT code for the band gap and the permittivities, and pydefect 0.10.1 for the correction", "known_error": "This sort of defect wasn't checked systematically, but donors' levels deeper than 0.1 eV were 0.3 eV from measured ones on average, and anion vacancies' 0.5 eV."}, "notes": ["Charges from +3 to +1 were calculated, in a supercell of 76 atoms whose images lie 9.8 Å apart. There, at one mean-value k-point, away from Γ, VASP relaxed eight defect structures with PBEsol, and then, with r²SCAN, the best at each charge that the defect held. A relaxation stops, often at its first step in the second functional, once it is predicted to gain under 4 meV more in the first or 8 meV in the second, and that gain is counted. One that runs out of steps may have up to 50 meV left. The size correction (after Kumagai and Oba) uses a static permittivity of 13.5 to 14.3 by axis.", "VASP then ran HSE06 on three of the defect's structures and on the perfect cell, with the atoms held. Those are the states that were stable in r²SCAN or might become so, and the hybrid hasn't tested any other charge. The valence-band top is the perfect cell's highest level, moved by r²SCAN's step from its k-point to the true top, and the gap of 4.7 eV is HSE06's by our DFT code. These values leave out spin–orbit coupling, which hardly changes the ground state's gap.", "Only its likeliest places were calculated, so a lower one may have been missed. Only the nearest neighbours are listed, so longer bonds may be left out.", "The remaining notes are on the crystal's structure and ground state.", "The gap in r²SCAN is typically 20 to 30% too narrow, by our tests."], "caution": "Some of these results are doubtful; see the notes after them.", "structure": {"cell": {"a": 9.784, "c": 9.333}, "sites": [["Y", "18f", 0.0415, 0.2532, 0.6441], ["Te", "3a", 0, 0, 0], ["O", "18f", 0.0318, 0.2241, 0.4011], ["O", "18f", 0.0408, 0.185, 0.8888]], "relaxed_in": "r²SCAN", "starting_structure": "a calculated one from the Materials Project"}, "values": {"host_band_gap_eV": 4.75, "stable_charges": null, "transition_levels": [{"charges": "+3/+1", "above_valence_band_eV": 2.43, "below_conduction_band_eV": 2.32}, {"charges": "+1/0", "above_valence_band_eV": null, "below_conduction_band_eV": null}]}, "ground_state": {"method": "r²SCAN", "program": "our DFT code", "energy_above_hull_meV_per_atom": 0, "magnetic_order": "none"}, "notes_on_the_results": {"notes": ["The study in r²SCAN has these doubts. No charge more negative than +1 was calculated. The defect may rearrange again to take more carriers, so which of those are stable isn't known. The hybrid ran only on its structures, so a level beside a charge of 0 isn't settled here either.", "As the Fermi level rises through the gap, the defect's charge seems to go from +3 to +1, then 0. (+3/+1) lies 2.43 eV above the valence-band top and 2.32 eV below the conduction-band bottom. It takes more than one electron at once (negative U), and there the charge +2 lies 0.71 eV higher. (+1/0) isn't settled: at a charge of 0, its electron might trap itself in so polar a crystal, and no distortion that would trap it was calculated. It isn't known whether the defect can turn negative.", "Counting from the valence-band top, the study from r²SCAN's energies, in the same gap, has (+3/+1) at 2.46 eV; (+1/0) not settled. Not all of that study's levels are settled.", "At a charge of +3, it has 6 O at 2.19 Å. At a charge of +1, it has 6 O at 2.27 to 2.31 Å and 1 Te at 2.70 Å.", "HSE06 often makes so wide a gap too narrow, by a few tenths of an eV or, in the widest, by over 2 eV, so levels may lie further from one edge or both than is given, and one just inside the true gap may be missed."]}, "run_times": {"this_property": ["Our DFT code, r²SCAN single point (19 atoms, 54 k-points): 10 s on 4 vCPUs (AMD EPYC).", "Our DFT code, HSE06 single point with band energies (19 atoms, 3×3×3 k-mesh, bands at 1 k-point): 40 s on 16 vCPUs (AMD EPYC).", "Our DFT code, r²SCAN single point with band energies (19 atoms, 100 k-points, bands at 4 k-points): 16 s on 4 vCPUs (AMD EPYC).", "Our DFT code, r²SCAN DFPT Γ-point phonons, permittivity and Born charges with their ground state (19 atoms, 54 k-points, further k-points of its own for the field's response): 41 s on 16 vCPUs (AMD EPYC).", "pydefect, finite-size charge corrections, 14 runs: 2 to 5 s each on 4 vCPUs (AMD EPYC), summing to 40 s.", "Its runs, timed or not, include those on the perfect crystal, and the semilocal search for the defect's structures."]}}